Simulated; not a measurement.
{"material": "amorphous SiO₂/largely crystalline HfO₂ with an oxide layer of Dy, at 3.6×10¹⁴ cations/cm²", "family": "thinner and thicker dipole layers between amorphous silica and largely crystalline hafnia", "design": {"dopant": "Dy", "codopant": null, "share": 50, "cations": 4}, "added_cations_1e14_per_cm2": {"Dy": 3.63}, "method": "Learned potentials made this structure. NEP89 quenched the two films, and PET-MAD relaxed them, and then, with every mass set to 25 u, melted the middle of the stack at 5000 K, held it at 3200 K for 4.5 ps, cooled it to 1400 K in 9 ps and then to 100 K, and relaxed it. r²SCAN in our DFT code at 500 eV (PAW, Γ point, dipole correction) then relaxed it for up to 12 steps, towards 0.12 eV/Å. Atoms tagged 0 stayed where the potentials put them, and those tagged 2 moved as one body. The undoped stacks' and crystalline oxides' values were calculated beforehand in our DFT code, with the same PAW files. A threshold shift is the vacuum step of a blank, which is the same stack with a layer of HfO₂, less this stack's. The learned potential is poor for open 4f shells, so it melted Y in place of Dy, and only the DFT relaxation tells the two apart. There Dy is trivalent, with its 4f electrons held in the core, so their levels are left out of the gap. The blank's layer has as many cations as this one. What HSE06 adds to the blank is taken from a blank with eight. No cell was tested for whether bonds still join the silica to the hafnia.", "check_against_measurements": "At this dose the method failed its check. With La, Al and Y, mean shifts from the blank were 0.165 V off, where predicting no shift gives 0.166, though the three came out in the measured order. From the stack with no layer, which wasn't the check's zero, they were 0.05 V off. The measured values were interpolated or scaled from other doses, and the other elements and quantities are unchecked at this one. Measured with Dy alone, in other stacks: about −0.25 V from a 1 nm cap, of which an unknown share reached the interface (Van Elshocht et al., Journal of Vacuum Science and Technology B 27, 209, 2009).", "limits": "There is no silicon channel, gate metal or fixed charge, and the layer was put at the interface by hand. The potentials have no explicit long-range electrostatics. PET-MAD's energies favour large dipoles more than r²SCAN's do, so it probably exaggerates differences between layers. The slab's free faces can set its gap. The melt's height is fixed by an assumed volume for each oxide, which the added thickness mostly repeats.", "note": "This is one small glass. Its step scatters from glass to glass by 0.6 to 1.2 V, depending on the layer, so only the mean of many is a prediction. A state's shares are as our DFT code divides it among the atoms, and another division would give other shares.", "caution": "Some of these results are doubtful; see the notes after them.", "zero_of_the_shifts": "The blank only adds HfO₂ to HfO₂, which should shift nothing, yet its vacuum step lies 0.21 ± 0.05 V from that of the stack with no layer, for an unknown cause. So the zero of these shifts is unsure by about that much, and those from the blank were mostly more negative than the measured ones. This layer's mean shift is negative from the blank and positive from the stack with no layer, so the calculation doesn't show which way it moves a threshold.", "threshold_shift_of_all_cells_V": {"mean": -0.096, "standard_error": 0.072, "cells": 127, "mean_from_the_stack_with_no_layer": 0.116}, "r2SCAN": {"vacuum_step_hafnia_less_silica_eV": -0.763, "slab_gap_eV": 4.401, "highest_filled_state_shares": {"Si": 0.0, "O": 0.95, "Hf": 0.05, "Dy": 0.0}, "lowest_empty_state_shares": {"Si": 0.07, "O": 0.59, "Hf": 0.12, "Dy": 0.23}, "threshold_shift_V": 0.161, "largest_force_left_eV_per_angstrom": 0.218, "dopants": {"Dy": {"effective_coordination_number": 5.2, "oxygen_bond_angstrom": 2.262, "share_of_its_oxygens_on_Si": 0.65, "share_of_its_oxygens_on_Hf": 0.65}}, "Si_O_Si_bridges": 41, "oxygens_on_one_Si": 14, "O_O_bonds": 0}, "structure_from_the_learned_potentials": {"cell_angstrom": [10.5, 10.5, 28.0], "elements": "Si Si O O O O O Si O O Si O O O Si O O O Si O O Si Si O O O O Si O O O O Si O Si O Si O Si O O O O O Si O Si Si Si O O Si Si O O O O O O Si O O O O O Si O Si Si O Si O O O O Hf O Hf Hf Hf O O O O O O Hf Hf Hf O O O Hf Hf Hf O O O O O Hf O O O O Hf Hf O O Hf O Hf O O O Hf Hf O O O Hf Hf O O Hf O Hf Hf O Hf O Hf O O O O O O O O O O O O O O Dy Dy O O O O Dy Dy", "tags": "0001110101000000110010010001101100011110110111111000000001011011000101102221221221121121121221121121222211112222121212121211112221221111111122221111111111", "positions_angstrom": [[7.484, 8.54, 6.304], [7.099, 0.85, 6.292], [1.597, 6.34, 5.962], [6.728, 8.576, 12.344], [5.64, 3.056, 11.667], [8.385, 10.445, 11.803], [4.735, 9.194, 8.97], [1.396, 8.055, 11.267], [6.748, 2.186, 5.426], [10.336, 1.546, 11.301], [2.865, 2.581, 6.429], [6.34, 3.605, 7.536], [8.898, 7.745, 6.35], [1.711, 3.65, 5.992], [1.023, 4.974, 6.603], [5.766, 0.5, 7.192], [5.918, 1.996, 14.391], [5.381, 7.913, 14.611], [5.43, 6.338, 6.067], [4.28, 2.982, 5.789], [5.64, 0.4, 12.245], [6.027, 9.98, 8.442], [9.657, 0.68, 8.123], [9.583, 3.128, 15.256], [5.428, 6.012, 7.682], [2.886, 7.628, 7.918], [1.308, 4.886, 8.205], [5.245, 4.448, 10.885], [4.658, 5.517, 11.898], [9.919, 5.189, 6.411], [6.67, 10.334, 9.924], [7.404, 9.492, 14.737], [6.574, 5.019, 8.319], [10.076, 2.051, 8.917], [5.82, 3.424, 5.996], [1.797, 2.851, 10.326], [6.842, 10.013, 11.529], [3.807, 2.585, 15.768], [5.308, 3.181, 15.251], [6.456, 7.503, 5.638], [4.033, 1.498, 10.362], [10.236, 4.378, 10.135], [7.07, 8.876, 7.852], [7.769, 6.839, 14.348], [0.318, 4.162, 15.303], [6.487, 4.89, 9.919], [6.887, 8.111, 13.944], [4.72, 1.721, 11.856], [9.785, 10.497, 10.992], [3.097, 2.569, 8.028], [2.08, 8.963, 5.832], [1.762, 10.338, 6.663], [2.645, 7.499, 6.314], [8.332, 1.097, 7.312], [2.472, 10.2, 8.106], [7.482, 9.965, 5.492], [10.321, 6.966, 8.362], [2.552, 8.713, 10.326], [4.007, 6.961, 5.624], [0.446, 5.704, 9.346], [3.524, 1.941, 12.933], [2.395, 1.121, 5.908], [9.539, 10.182, 9.396], [4.031, 4.083, 9.852], [0.201, 0.15, 6.992], [9.241, 6.435, 7.241], [7.943, 5.784, 7.932], [0.195, 2.767, 10.2], [3.154, 8.936, 8.84], [0.267, 9.267, 11.474], [3.234, 2.71, 9.607], [5.884, 4.93, 5.34], [5.705, 4.356, 20.644], [5.708, 7.857, 20.637], [8.233, 0.863, 20.838], [0.6, 7.873, 18.504], [8.23, 7.861, 20.835], [4.449, 0.856, 22.221], [5.954, 0.991, 18.506], [9.698, 4.359, 22.233], [2.979, 7.853, 20.828], [4.398, 7.906, 17.377], [4.113, 4.884, 17.497], [0.458, 0.869, 20.64], [4.9, 4.642, 14.652], [1.475, 6.033, 19.032], [4.45, 4.354, 22.227], [8.484, 2.531, 16.85], [2.979, 9.69, 17.098], [5.739, 2.608, 22.601], [1.464, 3.698, 14.234], [0.454, 4.357, 20.65], [9.699, 7.86, 22.222], [8.466, 6.416, 16.254], [10.468, 4.6, 18.524], [3.299, 2.602, 22.656], [7.609, 8.092, 17.199], [7.269, 0.784, 16.887], [0.49, 9.611, 22.584], [4.778, 0.061, 17.183], [1.867, 9.607, 21.117], [0.457, 7.855, 20.639], [2.983, 0.86, 20.831], [3.3, 9.604, 22.642], [9.727, 2.571, 18.477], [0.43, 0.904, 18.389], [5.956, 4.351, 18.279], [6.395, 5.95, 16.735], [8.549, 6.115, 22.655], [9.702, 0.86, 22.224], [5.71, 0.867, 20.642], [1.863, 2.607, 21.13], [1.874, 9.692, 18.936], [5.738, 9.608, 22.589], [2.016, 1.101, 17.032], [7.115, 6.109, 21.126], [2.976, 3.165, 17.596], [8.23, 4.36, 20.847], [8.656, 4.539, 17.311], [3.3, 6.109, 22.652], [6.098, 7.808, 18.445], [7.117, 9.611, 21.125], [1.671, 2.696, 19.041], [9.838, 9.556, 18.326], [8.69, 9.696, 16.543], [7.092, 2.667, 18.927], [4.448, 7.854, 22.216], [1.862, 6.104, 21.129], [8.552, 9.61, 22.653], [4.628, 6.438, 15.873], [0.489, 6.111, 22.601], [7.115, 2.61, 21.132], [3.115, 10.066, 15.098], [9.738, 6.526, 17.996], [6.68, 9.646, 19.062], [2.842, 6.281, 14.977], [6.783, 6.045, 19.114], [9.693, 8.216, 15.713], [10.297, 5.695, 15.161], [1.07, 4.086, 16.823], [8.551, 2.609, 22.66], [5.738, 6.108, 22.593], [0.491, 2.606, 22.604], [2.979, 4.356, 20.844], [4.569, 2.55, 18.576], [6.362, 3.316, 16.507], [1.051, 7.536, 14.797], [2.233, 1.54, 14.599], [9.852, 0.878, 16.566], [1.792, 7.53, 12.734], [1.694, 8.147, 16.823], [1.012, 6.619, 10.54], [3.117, 5.053, 13.264], [5.468, 0.02, 15.026]]}, "structure_after_r2SCAN": {"cell_angstrom": [10.5, 10.5, 28.0], "elements": "Si Si O O O O O Si O O Si O O O Si O O O Si O O Si Si O O O O Si O O O O Si O Si O Si O Si O O O O O Si O Si Si Si O O Si Si O O O O O O Si O O O O O Si O Si Si O Si O O O O Hf O Hf Hf Hf O O O O O O Hf Hf Hf O O O Hf Hf Hf O O O O O Hf O O O O Hf Hf O O Hf O Hf O O O Hf Hf O O O Hf Hf O O Hf O Hf Hf O Hf O Hf O O O O O O O O O O O O O O Dy Dy O O O O Dy Dy", "tags": "0001110101000000110010010001101100011110110111111000000001011011000101102221221221121121121221121121222211112222121212121211112221221111111122221111111111", "positions_angstrom": [[7.484, 8.54, 6.304], [7.099, 0.85, 6.292], [1.597, 6.34, 5.962], [6.683, 9.012, 12.266], [5.279, 3.584, 11.814], [8.452, 10.725, 11.705], [4.735, 9.194, 8.97], [1.386, 8.116, 11.225], [6.748, 2.186, 5.426], [10.505, 1.581, 11.268], [2.865, 2.581, 6.429], [6.34, 3.605, 7.536], [8.898, 7.745, 6.35], [1.711, 3.65, 5.992], [1.023, 4.974, 6.603], [5.766, 0.5, 7.192], [6.101, 2.76, 14.27], [5.443, 8.674, 14.549], [5.43, 6.338, 6.067], [4.28, 2.982, 5.789], [5.872, 0.946, 12.166], [6.027, 9.98, 8.442], [9.657, 0.68, 8.123], [9.782, 4.036, 15.03], [5.428, 6.012, 7.682], [2.886, 7.628, 7.918], [1.308, 4.886, 8.205], [5.091, 4.835, 10.776], [4.563, 6.093, 11.556], [9.919, 5.189, 6.411], [6.664, 10.534, 9.836], [7.417, 10.286, 14.558], [6.574, 5.019, 8.319], [10.076, 2.051, 8.917], [5.82, 3.424, 5.996], [1.812, 3.011, 10.279], [6.898, 10.386, 11.438], [3.957, 3.422, 15.583], [5.491, 3.973, 15.091], [6.456, 7.503, 5.638], [4.07, 1.785, 10.409], [10.207, 4.41, 10.109], [7.07, 8.876, 7.852], [7.903, 7.612, 14.275], [0.547, 5.038, 15.108], [6.473, 4.951, 9.912], [6.949, 8.829, 13.899], [4.702, 2.077, 11.893], [9.867, 10.576, 10.962], [3.097, 2.569, 8.028], [2.08, 8.963, 5.832], [1.762, 10.338, 6.663], [2.645, 7.499, 6.314], [8.332, 1.097, 7.312], [2.472, 10.2, 8.106], [7.482, 9.965, 5.492], [10.321, 6.966, 8.362], [2.518, 8.784, 10.297], [4.007, 6.961, 5.624], [0.447, 5.724, 9.35], [3.675, 1.883, 13.121], [2.395, 1.121, 5.908], [9.599, 10.175, 9.389], [3.969, 4.345, 9.69], [0.201, 0.15, 6.992], [9.241, 6.435, 7.241], [7.943, 5.784, 7.932], [0.226, 2.818, 10.163], [3.154, 8.936, 8.84], [0.253, 9.301, 11.506], [3.246, 2.917, 9.568], [5.884, 4.93, 5.34], [5.934, 5.255, 20.462], [5.937, 8.756, 20.456], [8.462, 1.762, 20.657], [0.752, 8.729, 18.366], [8.459, 8.76, 20.654], [4.678, 1.755, 22.04], [6.201, 1.857, 18.263], [9.928, 5.258, 22.052], [3.208, 8.752, 20.647], [4.622, 8.75, 17.304], [4.362, 5.737, 17.395], [0.687, 1.768, 20.458], [5.097, 5.459, 14.524], [1.684, 6.898, 18.859], [4.679, 5.253, 22.045], [8.73, 3.409, 16.617], [3.242, 10.427, 17.052], [5.968, 3.507, 22.42], [1.669, 4.474, 14.047], [0.684, 5.256, 20.469], [9.928, 8.759, 22.041], [8.703, 7.257, 16.103], [10.72, 5.442, 18.354], [3.528, 3.501, 22.474], [7.887, 8.967, 17.014], [7.636, 1.666, 16.801], [0.72, 10.51, 22.403], [5.023, 0.911, 16.876], [2.096, 10.506, 20.936], [0.686, 8.754, 20.458], [3.212, 1.759, 20.649], [3.529, 10.503, 22.461], [9.955, 3.398, 18.236], [0.656, 1.758, 18.184], [6.244, 5.221, 18.129], [6.623, 6.811, 16.614], [8.778, 7.014, 22.473], [9.931, 1.76, 22.043], [5.939, 1.766, 20.46], [2.092, 3.506, 20.948], [2.073, 10.564, 18.787], [5.968, 10.507, 22.407], [2.32, 1.954, 16.959], [7.344, 7.008, 20.945], [3.231, 4.016, 17.456], [8.46, 5.259, 20.666], [8.853, 5.387, 17.154], [3.53, 7.008, 22.471], [6.379, 8.68, 18.271], [7.347, 10.51, 20.944], [1.865, 3.638, 18.86], [10.043, 10.461, 18.089], [8.914, 10.576, 16.286], [7.323, 3.544, 18.763], [4.677, 8.753, 22.035], [2.092, 7.003, 20.948], [8.781, 10.509, 22.472], [4.784, 7.19, 15.843], [0.718, 7.01, 22.419], [7.344, 3.51, 20.95], [2.977, 10.652, 15.07], [9.944, 7.364, 17.844], [6.889, 10.531, 18.876], [3.002, 7.057, 14.998], [7.066, 6.932, 18.945], [9.936, 9.105, 15.463], [10.56, 6.583, 15.015], [1.29, 4.906, 16.622], [8.78, 3.508, 22.479], [5.968, 7.007, 22.412], [0.72, 3.505, 22.422], [3.208, 5.255, 20.663], [4.8, 3.375, 18.399], [6.559, 4.135, 16.344], [1.37, 8.471, 14.716], [2.207, 2.264, 14.719], [10.217, 1.718, 16.231], [1.957, 7.719, 12.667], [1.928, 8.897, 16.789], [1.004, 6.656, 10.554], [3.224, 5.899, 13.208], [5.358, 0.785, 14.617]]}, "notes_on_the_results": {"known_limit": "Where our DFT code holds a lanthanide's 4f shell in the core, it uses pslibrary's PAW files with an added f projector. That projector was set by agreement with VASP, so a repeat in VASP isn't wholly independent. "}, "run_times": ["melt and quench of 2 cells with the learned potential PET-MAD, 64 runs (154 atoms): 2,453 to 8,651 s each on 4 vCPUs (AMD EPYC, Intel Xeon).", "r²SCAN relaxation in our DFT code, 128 runs (154 atoms): 119 to 1,497 s each on 16 vCPUs (AMD EPYC, Intel Xeon).", "HSE06 single point in our DFT code, 4 runs (154 atoms): 420 to 805 s each on 16 vCPUs (AMD EPYC, Intel Xeon)."]}